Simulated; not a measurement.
{"series": "Ions by the loss of X from Si(OMe)X3, in the gas", "what_changes": "the ligand X", "about": "These values are gathered from the members' own records, and the series may have further members that aren't given here. A pair of members is compared in the methods that have both. The methods disagree on it if two put it in opposite orders, each by more than any stated margin, and it's otherwise too close to tell if one is within that margin. Signs are counted likewise. A percentage is null where the mean size is within the margin. Agreement between methods doesn't show that they're right.", "quantities": [{"quantity": "the threshold at 0 K of dissociative attachment, with the electron on what is lost, in eV", "methods_and_checks": ["A threshold is the least energy that an electron has to bring for the parts at rest, with no barrier or resonance calculated, and a negative one means that the step gives out energy. Single points in PySCF, in a triple-zeta basis with diffuse functions (quadruple zeta for CCSD(T)), on ωB97X-D3(BJ) structures, with a shared spin–orbit shift and, unless the value is vertical, zero-point energy. A member may never have been made. Each ion has the lowest form that any start reached. Other isomers weren't searched for, and may lie lower. Thresholds of attachment aren't checked against measurements."], "members": [{"member": "e⁻ + SiH3(OMe) → SiH2(OMe) + H⁻ (X = H)", "ωB97M-V": 3.18, "PBE0-D3(BJ)": 3.13, "r²SCAN-D4": 3.04, "B2GP-PLYP-D3(BJ)": 3.33, "CCSD(T)": 3.22}, {"member": "e⁻ + SiMe3(OMe) → SiMe2(OMe) + CH3⁻ (X = Me)", "ωB97M-V": 4.01, "PBE0-D3(BJ)": 3.9, "r²SCAN-D4": 3.78, "B2GP-PLYP-D3(BJ)": 3.94, "CCSD(T)": 3.93}, {"member": "e⁻ + SiF3(OMe) → SiF2(OMe) + F⁻ (X = F)", "ωB97M-V": 3.71, "PBE0-D3(BJ)": 3.54, "r²SCAN-D4": 3.57, "B2GP-PLYP-D3(BJ)": 3.62, "CCSD(T)": 3.76}, {"member": "e⁻ + SiCl3(OMe) → SiCl2(OMe) + Cl⁻ (X = Cl)", "ωB97M-V": 1.31, "PBE0-D3(BJ)": 1.18, "r²SCAN-D4": 1.11, "B2GP-PLYP-D3(BJ)": 1.24, "CCSD(T)": 1.31}, {"member": "e⁻ + Si(NMe2)3(OMe) → Si(NMe2)2(OMe) + NMe2⁻ (X = NMe2, dimethylamido)", "ωB97M-V": 3.91, "PBE0-D3(BJ)": 3.65, "r²SCAN-D4": 3.48, "B2GP-PLYP-D3(BJ)": 3.8}, {"member": "e⁻ + Si(OH)3(OMe) → Si(OH)2(OMe) + OH⁻ (X = OH, hydroxo)", "ωB97M-V": 4.21, "PBE0-D3(BJ)": 4.05, "r²SCAN-D4": 3.99, "B2GP-PLYP-D3(BJ)": 4.08, "CCSD(T)": 4.15}], "agreement": {"margin": 0.05, "all methods": {"on_each_member's_sign": {"agree": 6, "disagree": 0}, "on_each_pair's_order": {"agree": 14, "disagree": 1}}, "PBE0-D3(BJ) against ωB97M-V": {"on_each_member's_sign": {"agree": 6, "disagree": 0}, "on_each_pair's_order": {"agree": 15, "disagree": 0}, "mean_difference": -0.147, "mean_absolute_difference_as_percent_of_the_mean_size": 4.3, "mean_absolute_difference_in_changes_between_members_as_percent_of_their_mean_size": 7.3}, "r²SCAN-D4 against ωB97M-V": {"on_each_member's_sign": {"agree": 6, "disagree": 0}, "on_each_pair's_order": {"agree": 14, "disagree": 1}, "mean_difference": -0.227, "mean_absolute_difference_as_percent_of_the_mean_size": 6.7, "mean_absolute_difference_in_changes_between_members_as_percent_of_their_mean_size": 10.1}, "B2GP-PLYP-D3(BJ) against ωB97M-V": {"on_each_member's_sign": {"agree": 6, "disagree": 0}, "on_each_pair's_order": {"agree": 15, "disagree": 0}, "mean_difference": -0.0533, "mean_absolute_difference_as_percent_of_the_mean_size": 3.0, "mean_absolute_difference_in_changes_between_members_as_percent_of_their_mean_size": 9.0}, "CCSD(T) against ωB97M-V": {"on_each_member's_sign": {"agree": 5, "disagree": 0}, "on_each_pair's_order": {"agree": 10, "disagree": 0}, "mean_difference": -0.01, "mean_absolute_difference_as_percent_of_the_mean_size": 1.4, "mean_absolute_difference_in_changes_between_members_as_percent_of_their_mean_size": 5.4}}}, {"quantity": "the threshold at 0 K of dissociative ionisation, in eV", "methods_and_checks": ["A threshold is the least energy that an electron has to bring for the parts at rest, with no barrier or resonance calculated, and a negative one means that the step gives out energy. Single points in PySCF, in a triple-zeta basis with diffuse functions (quadruple zeta for CCSD(T)), on ωB97X-D3(BJ) structures, with a shared spin–orbit shift and, unless the value is vertical, zero-point energy. A member may never have been made. Each ion has the lowest form that any start reached. Other isomers weren't searched for, and may lie lower. The check that follows covers only the members that are marked as within it. On 16 measured thresholds of dissociative ionisation (of halomethanes, three hydrides and three carbonyls), ωB97M-V is off by a mean of 0.25 eV (2.1%), which passes the limit of 3% that was set beforehand, as do its trends."], "members": [{"member": "e⁻ + SiH3(OMe) → SiH2(OMe)⁺ + H + 2 e⁻ (X = H)", "ωB97M-V": 10.84, "PBE0-D3(BJ)": 10.83, "r²SCAN-D4": 10.89, "B2GP-PLYP-D3(BJ)": 10.77, "CCSD(T)": 10.92}, {"member": "e⁻ + SiMe3(OMe) → SiMe2(OMe)⁺ + CH3 + 2 e⁻ (X = Me)", "ωB97M-V": 9.9, "PBE0-D3(BJ)": 9.86, "r²SCAN-D4": 9.73, "B2GP-PLYP-D3(BJ)": 9.81, "CCSD(T)": 9.97}, {"member": "e⁻ + SiF3(OMe) → SiF2(OMe)⁺ + F + 2 e⁻ (X = F)", "ωB97M-V": 14.81, "PBE0-D3(BJ)": 14.74, "r²SCAN-D4": 14.86, "B2GP-PLYP-D3(BJ)": 14.79, "CCSD(T)": 14.93}, {"member": "e⁻ + SiCl3(OMe) → SiCl2(OMe)⁺ + Cl + 2 e⁻ (X = Cl)", "ωB97M-V": 12.04, "PBE0-D3(BJ)": 12.05, "r²SCAN-D4": 12.06, "B2GP-PLYP-D3(BJ)": 11.95, "CCSD(T)": 12.05}, {"member": "e⁻ + Si(NMe2)3(OMe) → Si(NMe2)2(OMe)⁺ + NMe2 + 2 e⁻ (X = NMe2, dimethylamido)", "ωB97M-V": 9.55, "PBE0-D3(BJ)": 9.44, "r²SCAN-D4": 9.31, "B2GP-PLYP-D3(BJ)": 9.47}, {"member": "e⁻ + Si(OH)3(OMe) → Si(OH)2(OMe)⁺ + OH + 2 e⁻ (X = OH, hydroxo)", "ωB97M-V": 12.27, "PBE0-D3(BJ)": 12.2, "r²SCAN-D4": 12.22, "B2GP-PLYP-D3(BJ)": 12.24, "CCSD(T)": 12.38}], "agreement": {"margin": 0.05, "all methods": {"on_each_member's_sign": {"agree": 6, "disagree": 0}, "on_each_pair's_order": {"agree": 15, "disagree": 0}}, "PBE0-D3(BJ) against ωB97M-V": {"on_each_member's_sign": {"agree": 6, "disagree": 0}, "on_each_pair's_order": {"agree": 15, "disagree": 0}, "mean_difference": -0.0483, "mean_absolute_difference_as_percent_of_the_mean_size": 0.4, "mean_absolute_difference_in_changes_between_members_as_percent_of_their_mean_size": 2.3}, "r²SCAN-D4 against ωB97M-V": {"on_each_member's_sign": {"agree": 6, "disagree": 0}, "on_each_pair's_order": {"agree": 15, "disagree": 0}, "mean_difference": -0.0567, "mean_absolute_difference_as_percent_of_the_mean_size": 0.8, "mean_absolute_difference_in_changes_between_members_as_percent_of_their_mean_size": 6.3}, "B2GP-PLYP-D3(BJ) against ωB97M-V": {"on_each_member's_sign": {"agree": 6, "disagree": 0}, "on_each_pair's_order": {"agree": 15, "disagree": 0}, "mean_difference": -0.0633, "mean_absolute_difference_as_percent_of_the_mean_size": 0.5, "mean_absolute_difference_in_changes_between_members_as_percent_of_their_mean_size": 1.6}, "CCSD(T) against ωB97M-V": {"on_each_member's_sign": {"agree": 5, "disagree": 0}, "on_each_pair's_order": {"agree": 10, "disagree": 0}, "mean_difference": 0.078, "mean_absolute_difference_as_percent_of_the_mean_size": 0.7, "mean_absolute_difference_in_changes_between_members_as_percent_of_their_mean_size": 2.3}}}, {"quantity": "the threshold at 0 K of dissociative attachment, with the electron on what remains, in eV", "methods_and_checks": ["A threshold is the least energy that an electron has to bring for the parts at rest, with no barrier or resonance calculated, and a negative one means that the step gives out energy. Single points in PySCF, in a triple-zeta basis with diffuse functions (quadruple zeta for CCSD(T)), on ωB97X-D3(BJ) structures, with a shared spin–orbit shift and, unless the value is vertical, zero-point energy. A member may never have been made. Each ion has the lowest form that any start reached. Other isomers weren't searched for, and may lie lower. Thresholds of attachment aren't checked against measurements."], "members": [{"member": "e⁻ + SiH3(OMe) → SiH2(OMe)⁻ + H (X = H)", "ωB97M-V": 2.56, "PBE0-D3(BJ)": 2.5, "r²SCAN-D4": 2.56, "B2GP-PLYP-D3(BJ)": 2.67, "CCSD(T)": 2.63}, {"member": "e⁻ + SiMe3(OMe) → SiMe2(OMe)⁻ + CH3 (X = Me)", "ωB97M-V": 3.03, "PBE0-D3(BJ)": 3.0, "r²SCAN-D4": 2.87, "B2GP-PLYP-D3(BJ)": 3.03, "CCSD(T)": 2.98}, {"member": "e⁻ + SiF3(OMe) → SiF2(OMe)⁻ + F (X = F)", "ωB97M-V": 4.87, "PBE0-D3(BJ)": 4.84, "r²SCAN-D4": 5.05, "B2GP-PLYP-D3(BJ)": 5.03, "CCSD(T)": 5.06}, {"member": "e⁻ + SiCl3(OMe) → SiCl2(OMe)⁻ + Cl (X = Cl)", "ωB97M-V": 2.21, "PBE0-D3(BJ)": 2.26, "r²SCAN-D4": 2.35, "B2GP-PLYP-D3(BJ)": 2.26, "CCSD(T)": 2.27}, {"member": "e⁻ + Si(NMe2)3(OMe) → Si(NMe2)2(OMe)⁻ + NMe2 (X = NMe2, dimethylamido)", "ωB97M-V": 3.18, "PBE0-D3(BJ)": 3.09, "r²SCAN-D4": 2.97, "B2GP-PLYP-D3(BJ)": 3.29}, {"member": "e⁻ + Si(OH)3(OMe) → Si(OH)2(OMe)⁻ + OH (X = OH, hydroxo)", "ωB97M-V": 4.44, "PBE0-D3(BJ)": 4.38, "r²SCAN-D4": 4.45, "B2GP-PLYP-D3(BJ)": 4.55, "CCSD(T)": 4.53}], "agreement": {"margin": 0.05, "all methods": {"on_each_member's_sign": {"agree": 6, "disagree": 0}, "on_each_pair's_order": {"agree": 15, "disagree": 0}}, "PBE0-D3(BJ) against ωB97M-V": {"on_each_member's_sign": {"agree": 6, "disagree": 0}, "on_each_pair's_order": {"agree": 15, "disagree": 0}, "mean_difference": -0.0367, "mean_absolute_difference_as_percent_of_the_mean_size": 1.6, "mean_absolute_difference_in_changes_between_members_as_percent_of_their_mean_size": 4.3}, "r²SCAN-D4 against ωB97M-V": {"on_each_member's_sign": {"agree": 6, "disagree": 0}, "on_each_pair's_order": {"agree": 15, "disagree": 0}, "mean_difference": -0.00667, "mean_absolute_difference_as_percent_of_the_mean_size": 3.4, "mean_absolute_difference_in_changes_between_members_as_percent_of_their_mean_size": 15.0}, "B2GP-PLYP-D3(BJ) against ωB97M-V": {"on_each_member's_sign": {"agree": 6, "disagree": 0}, "on_each_pair's_order": {"agree": 15, "disagree": 0}, "mean_difference": 0.09, "mean_absolute_difference_as_percent_of_the_mean_size": 2.7, "mean_absolute_difference_in_changes_between_members_as_percent_of_their_mean_size": 5.1}, "CCSD(T) against ωB97M-V": {"on_each_member's_sign": {"agree": 5, "disagree": 0}, "on_each_pair's_order": {"agree": 10, "disagree": 0}, "mean_difference": 0.072, "mean_absolute_difference_as_percent_of_the_mean_size": 2.7, "mean_absolute_difference_in_changes_between_members_as_percent_of_their_mean_size": 7.1}}}]}